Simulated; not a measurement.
{"formula": "BaCaVO(PO4)2", "space_group": "P2_1/c", "property": "lattice thermal conductivity", "of": {"temperature_K": 600}, "method": {"name": "the phonons' Boltzmann equation with three-phonon, four-phonon and isotope scattering but none by spins, and wave-like tunnelling between branches, on forces from r²SCAN+U", "program": "The DFT code, phono3py 4.13 and FourPhonon 1.3, with our own scripts for the force constants", "known_error": "In our test of r²SCAN near 300 K on 7 crystals with such strongly damped phonons, it was typically a factor of 1.4 from the measured value, and mostly too low. None of those was a metal or a magnet, or held hydrogen."}, "notes": ["The conductivity is a mean over directions, for the perfect lattice as it is at 0 K, whether or not that survives to this temperature.", "The force constants were fitted to the forces in 70 randomly displaced supercells, with Born charges found by perturbation theory with PBEsol+U, on the crystal as relaxed in that, with a U of 2.4 eV on V.", "The forces are those of the ferromagnetic state that was calculated, at 0 K. Heat that the spins carry is left out, and so is their scattering of phonons. That scattering would lower the lattice's part, above all where the spins are disordered. In our test at 300 K, MnF₂, MnO and MnTe, and NiO and Fe₂O₃ with a U, came out at 0.7 to 1.4 times their measured conductivities, but Cr₂O₃ at 3.4 times.", "The strongest bonds set the cubic forces' share, which says little of a loosely held atom.", "The carriers' medians are weighted by the heat that each mode carries, and that of the free path needn't be the product of the other two. These medians follow whichever modes still carry the heat, so more scattering can raise them.", "Branches are counted from the lowest at each wavevector.", "The phonons' mesh has 75 wavevectors, and a listed mode's share of the heat is that of all its equivalent wavevectors together. The modes nearest Γ also stand for the longer waves that the mesh misses, so their shares, and those of the lowest frequencies, depend on the mesh. The four-phonon rates are sampled at random, so the lifetime and share of a mode that is scattered mostly that way can be far off.", "Tunnelling between branches is in the conductivity, and is left out of the shares of the heat and of the medians.", "An element's sites are numbered in the order in which the structure lists them.", "The heat capacity and the diffusivity too are the vibrations' alone.", "Wavevectors q are in the reciprocal axes of the conventional cell.", "The remaining notes are on the crystal's structure and ground state.", "r²SCAN+U can choose the wrong magnetic order, or give one to a crystal that really has none.", "A U can give moments to a compound with one d electron that really has none, as it does the metal SrVO₃, and VO₂, whose ions really pair."], "caution": "Some of these results are doubtful; see the notes after them.", "structure": {"cell": {"a": 7.307, "b": 7.053, "c": 14.474, "beta": 101.62}, "sites": [["Ba", "4e", 0.1211, 0.2347, 0.0718], ["Ca", "4e", 0.3114, 0.0193, 0.8395], ["V", "4e", 0.3456, 0.5155, 0.8323], ["P", "4e", 0.038, 0.7235, 0.1994], ["P", "4e", 0.3779, 0.7241, 0.9989], ["O", "4e", 0.0033, 0.6179, 0.6268], ["O", "4e", 0.1359, 0.5482, 0.1744], ["O", "4e", 0.1522, 0.7141, 0.7979], ["O", "4e", 0.1615, 0.1793, 0.2806], ["O", "4e", 0.2387, 0.5599, 0.9753], ["O", "4e", 0.2837, 0.5827, 0.4956], ["O", "4e", 0.4536, 0.5301, 0.7457], ["O", "4e", 0.4785, 0.201, 0.4076], ["O", "4e", 0.4868, 0.7208, 0.915]], "relaxed_in": "r²SCAN+U (U = 1 eV on V)", "starting_structure": "a measured one from the Crystallography Open Database"}, "values": {"conductivity_W_per_m_K": 1.1, "conductivity_by_axis_W_per_m_K": {"a": 0.99, "b": 1.0, "c": 1.1}, "principal_conductivities_W_per_m_K": [0.84, 1.0, 1.3], "isotopically_pure_conductivity_W_per_m_K": 1.1, "conductivity_in_100_nm_grains_W_per_m_K": 1.0, "conductivity_by_axis_within_one_100_nm_grain_W_per_m_K": {"a": 0.96, "b": 0.98, "c": 1.0}, "frequency_below_which_heat_is_carried_in_100_nm_grains_cm-1": {"50%": 54, "90%": 385}, "percent_of_heat_by_the_lowest_three_branches_in_100_nm_grains": 56, "lattice_thermal_diffusivity_mm2_per_s": 0.38, "isochoric_heat_capacity_MJ_per_m3_K": 2.78, "heat_carriers": {"median_free_path_nm": 5.9, "median_speed_km_per_s": 2.6, "median_lifetime_ps": 2.2, "percent_of_heat_capacity_that_carries_half_the_heat": 0.45}, "frequency_below_which_heat_is_carried_cm-1": {"50%": 51, "90%": 355}, "percent_of_heat_by_frequency_cm-1": {"0 to 100": 75, "100 to 200": 8, "200 to 300": 4, "300 to 400": 5, "400 to 500": 2, "500 to 600": 2, "over 600": 5}, "percent_of_heat_by_branch": {"1": 21, "2": 23, "3": 15, "4": 4, "5": 2, "6": 1, "7 to 168": 33}, "modes_that_carry_the_most_heat": [{"branch": 3, "at": "q = (0, 0, 1/3)", "equivalent_wavevectors": 2, "frequency_cm-1": 42, "speed_km_per_s": 4.7, "lifetime_ps": 4.1, "percent_of_heat": 5.0}, {"branch": 2, "at": "q = (0, 0, 1/3)", "equivalent_wavevectors": 2, "frequency_cm-1": 28, "speed_km_per_s": 3.6, "lifetime_ps": 6.8, "percent_of_heat": 4.9}, {"branch": 2, "at": "q = (1/5, 0, 0)", "equivalent_wavevectors": 2, "frequency_cm-1": 31, "speed_km_per_s": 3.4, "lifetime_ps": 6.0, "percent_of_heat": 4.5}, {"branch": 1, "at": "q = (0, 0, 1/3)", "equivalent_wavevectors": 2, "frequency_cm-1": 25, "speed_km_per_s": 3.2, "lifetime_ps": 7.6, "percent_of_heat": 4.3}, {"branch": 3, "at": "q = (0, 1/5, 0)", "equivalent_wavevectors": 2, "frequency_cm-1": 55, "speed_km_per_s": 4.6, "lifetime_ps": 2.6, "percent_of_heat": 3.8}, {"branch": 1, "at": "q = (1/5, 0, 0)", "equivalent_wavevectors": 2, "frequency_cm-1": 30, "speed_km_per_s": 3.1, "lifetime_ps": 5.6, "percent_of_heat": 3.5}, {"branch": 2, "at": "q = (0, 1/5, 0)", "equivalent_wavevectors": 2, "frequency_cm-1": 36, "speed_km_per_s": 3.3, "lifetime_ps": 4.1, "percent_of_heat": 3.0}, {"branch": 2, "at": "q = (0, 1/5, 1/3)", "equivalent_wavevectors": 4, "frequency_cm-1": 38, "speed_km_per_s": 2.8, "lifetime_ps": 3.4, "percent_of_heat": 2.9}], "heat_capacity_weighted_anharmonic_linewidth_percent_of_frequency": 5.9, "cubic_forces_at_classical_thermal_displacements_percent_of_harmonic": 20, "four_phonon_percent_of_heat_carrying_phonons_scattering": 16, "tunnelling_percent_of_conductivity": 57}, "ground_state": {"method": "r²SCAN+U", "program": "dft", "energy_above_hull_meV_per_atom": 0, "magnetic_order": "ferromagnetic", "kind_of_order_is_decided_in_this_method": false}, "notes_on_the_results": {"notes": ["The direction of the lowest principal value lies 34° from a.", "The conductivity would be 11% higher without four-phonon scattering, and unchanged in the relaxation-time approximation.", "Our own correction for the longest sound waves, which phono3py's mesh samples poorly, gives 9% of the conductivity.", "The grains' walls are taken to scatter every phonon. The conductivity in grains includes 0.61 W/(m K) of tunnelling, which was calculated again with the walls' scattering added to the modes' widths. The values by axis within one grain include tunnelling.", "Tunnelling isn't calculated again for the mean values without four-phonon scattering and with one isotope of each element, but is held at 0.61 W/(m K).", "By the fitted force constants, the lowest optical mode at Γ is 58 cm⁻¹, with 56% of its kinetic energy on Ba and 29% on O (14% on O7); and the lowest mode of the waves that double the cell, at q = (0, 0, 1/2), is 36 cm⁻¹, moving the atoms mostly along a, with 36% of its kinetic energy on Ba, 31% on O, 13% on P and 11% on V. Under 40 cm⁻¹ the fit can be off by tens of cm⁻¹, and can hide a weak instability. A mode can be low because its atoms are heavy, so these shares needn't show which atom is held most loosely.", "At 600 K its phonons are strongly damped. Heat then also shifts their frequencies, which is left out, and can change the value by a third or more.", "A separate calculation of its harmonic spectrum, by frozen waves, found no imaginary mode at its own wavevectors.", "The remaining notes are on the crystal's structure and ground state.", "The magnetic order is undecided, since the lowest states are too close to rank with confidence."]}, "run_times": {"this_property": ["Drawing of randomly displaced supercells: 8 s on 4 vCPUs (AMD EPYC).", "r²SCAN+U single point, 74 runs (spin-polarised): from 34 s (168 atoms, 2 k-points) to 15 min (280 atoms, 6 k-points) on 16 vCPUs (Intel Xeon), summing to 3.7 h.", "PBEsol+U single point, 3 runs (56 atoms, spin-polarised): from 18 s (18 k-points) to 53 s (60 k-points) on 16 vCPUs (Intel Xeon), summing to 95 s.", "PBEsol+U search for the lowest filling of the orbitals (56 atoms, 4 k-points, spin-polarised, light settings): 54 s on 4 vCPUs (AMD EPYC).", "PBEsol+U relaxation (56 atoms, 18 k-points, spin-polarised, 6 steps): 38 s on 16 vCPUs (Intel Xeon).", "PBEsol+U single point with band energies, 3 runs (56 atoms, 60 k-points, spin-polarised): from 80 s (bands at 8 k-points) to 1.8 min (bands at 60 k-points) on 16 vCPUs (Intel Xeon), summing to 4.7 min.", "PBEsol+U DFPT permittivity and Born charges with their ground state (56 atoms, 24 k-points, further k-points of its own for the field's response, spin-polarised): 3.4 min on 16 vCPUs (Intel Xeon).", "phono3py and FourPhonon, phonon Boltzmann transport with three-phonon scattering and randomly sampled four-phonon processes, after a fit of force constants to given forces (56 atoms, 75 three-phonon q-points): 23 min on 32 vCPUs (Intel Xeon).", "Together these used 74 vCPU-hours."]}}